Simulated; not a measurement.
{"subject": "A step of wet etching: the Ge–Si bond of Ge(GeH₃)₂(OH)–SiH₃, attacked in water by F⁻, with 3 further water molecules", "context": "The cluster is a free molecule that stands for one site of SiGe, with no lattice to hold it. The etchant is met in ammonium fluoride and buffered HF. Clusters and etchants are crossed systematically, so this needn't be a workable etch, and one step's rate isn't a film's etch rate.", "cluster_smiles": "[OH][Ge:1]([GeH3])([GeH3])[SiH3:2]", "etchant_smiles": "[F-:3]", "numbered_atoms": "1 is the centre, 2 leaves it, and 3 or an atom like it attacks. Protons on N, O, S and halogens are free to move, so the names are of the starting forms.", "total_charge": -1, "method": {"search": "A learned potential (OrbMol-v2), with a correction for the solvent that we fitted to DFT, searched at random for the complexes, intermediates and saddles, with protons passing directly or by way of the other molecules. It kept only paths on which the named etchant breaks the named bond, though a water may bind the centre too, and which leave the cluster's other bonds whole. So an attack by another of the molecules, on another bond or on a capping group may be faster. Most of that search ran on a quicker network that we taught to copy the potential, which then refined the lowest. All structures are closed shells, so no path by way of radicals, or of the solid's own electrons and holes, was searched.", "structures_and_vibrations": "B3LYP-D4 in PySCF, in a C-PCM continuum of water with SMD's radii (but at least 2 Å for metals), then converged the lowest candidates, followed each saddle downhill to both its ends by relaxations in short steps, and gave the vibrations, by differences of its forces. Its basis is def2-SVP on H to F, and def2-TZVP on heavier atoms without the main groups' f functions, with diffuse functions on N, chalcogens and halogens. Every structure, vibration and energy here is from DFT or beyond. ", "energies": "Final energies are single points by PySCF, in the def2-TZVPD basis with density fitting, in SMD's continuum of water at 25 °C, with SMD18's radii for Br and I and at least 2 Å for each metal. Elements past Kr have def2's scalar-relativistic core potentials, and there is no other relativity, no spin–orbit coupling and no counterpoise correction. The second continuum is C-PCM, with 1.2 times the van der Waals radii (1.32 Å for H, and at least 2.4 Å for metals) and no surface tensions. The values in a vacuum are on the same structures. There most ions with two or more negative charges don't bind their last electrons, which only the basis holds in. CCSD(T) is a composite estimate of its basis limit in a vacuum, with ωB97M-V's solvation energy added: Hartree–Fock in quadruple zeta, MP2's correlation extrapolated from triple and quadruple zeta (both by PySCF), and Psi4's DLPNO-CCSD(T) less its local MP2 in triple zeta, with its normal cut-offs, but for a tight one on pairs and looser ones on triples. The bases are jun-cc-pV(n+d)Z for H, B to F and Al to Cl, cc-pwCVnZ for the d block, and aug-cc-pwCVnZ less its highest diffuse shell for the heavier p block, with core potentials from Cu on. The d block's outer cores and the heavier p block's d shells are correlated, and other cores are frozen. On 14 small reactions of ours, the local approximation was 0.014 eV (0.6% of their mean size) from canonical CCSD(T) on average, and at most 0.04 eV (3%), and bound every complex a little too weakly.", "charges_and_bond_orders": "Charges, Wiberg's bond orders (both in intrinsic atomic orbitals) and frontier levels are ωB97M-V's in SMD. Atoms are numbered by their lines in that point's own structure, and angles are in degrees.", "free_energies": "A free energy adds to each method's energy the zero-point and thermal terms of a rigid rotor and harmonic oscillator, with Grimme's free-rotor entropy for soft modes, at 1 mol/L. Each state is the lowest arrangement that was found for it, with no symmetry number or entropy of conformers, so values are for one bond. Changes of conformer and of hydrogen bonds, the moves of protons away from an intermediate's centre or within the reactants' and products' complexes, and a metal's uptake of water are all taken to be fast.", "barriers_and_rates": "The barrier is the largest rise in free energy along the path, from the separate reactants, their complex, or any intermediate that is reached before that rise's top. B3LYP-D4, with estimated thermal terms, judges which minima off the path are so reached. But where such a minimum seemed deep enough to raise the barrier, and its way in lay within about 30 kJ/mol of that top, ωB97M-V at 25 °C settles it for all methods. Every method's barrier is along the path that is lowest by ωB97M-V, which needn't be its own lowest. Rates are Eyring's, with no tunnelling or recrossing. The continuum is that of pure water at 25 °C at every temperature, which is a rough stand-in for a hot or concentrated bath, and its own entropy is counted in the energy. Bringing molecules together costs a gas's entropy here, so a barrier from the separate reactants probably grows too fast with temperature, by roughly 15 kJ/mol in 100 K, and these rates give no reliable activation energy."}, "known_errors": "These calculations missed their check against measurements, in every method. On 31 measured rates of molecules in water, ωB97M-V's barriers are 13 kJ/mol (17%) off on average, which is over a hundredfold in rate. It orders 49 of 53 clearly different pairs of molecules' rates rightly, but its differences are about as far off as the measured ones are large. Against 19 etch rates of Si, Ge and their compounds, each taken as one site's barrier, it's 27 kJ/mol (30%) off, and orders only 16 of 21 clear pairs rightly, so it doesn't predict selectivities. Its 22 activation energies are 30 kJ/mol (51%) too low on average. No molecule tested an oxidation, fluoride's attack on Si, or any bond of Si or Ge but Si–O, and nothing tested HfO₂, ZrO₂, a low-k film or any III–V compound but AlN. For bonds of Ge, ωB97M-V rightly makes SiGe slower than Si in TMAH, but with a barrier 40 kJ/mol (46%) too high. That of Ge in H₂O₂ is 57 (83%) too high, which wrongly makes it slower than Si there, though it really etches far faster. In our own tests, three new searches in place of the one, with an earlier and less thorough way of following them up, moved 102 barriers by 4 kJ/mol (6%) on average, 13 of them by over 10, and by at most 26. Converging and vibrating the structures again in a triple-zeta basis on every atom moved 21 smaller cases' barriers by 1.2 kJ/mol (1.4%) on average, and by at most 4. The forces leave out the grid's response. Adding it, on a finer grid, moved 34 structures' free energies by 0.3 kJ/mol on average (0.4% of a typical barrier), and by at most 3.", "separate_reactants": {"about": "The zero of every level is the cluster alone at 1 mol/L, and the etchant together with its waters at 1 mol/L, each in the continuum.", "cluster": {"centre": "Ge2", "centre's_charge": 0.42, "centre's_neighbours": [{"atoms": "Ge2–Si3", "group": "SiH₃, which leaves", "length_ang": 2.396, "bond_order": 0.97, "charge": 0.44}, {"atoms": "Ge2–O1", "group": "OH", "length_ang": 1.852, "bond_order": 0.73, "charge": -0.89, "hydrogen_bonds_accepted": 0, "angle_from_the_leaving_atom": 102}, {"atoms": "Ge2–Ge4", "group": "GeH₃", "length_ang": 2.449, "bond_order": 0.95, "charge": 0.26, "angle_from_the_leaving_atom": 114}, {"atoms": "Ge2–Ge5", "group": "GeH₃", "length_ang": 2.449, "bond_order": 0.95, "charge": 0.26, "angle_from_the_leaving_atom": 114}], "highest_filled_eV": -8.984, "lowest_empty_eV": 0.911}, "etchant_with_its_waters": {"molecules": "F⁻ + 3 H₂O", "highest_filled_eV": -11.043, "imaginary_modes_counted_as_real_per_cm": ["44i"]}}, "mechanism": "direct: no adduct of the new group was found to lie on the path", "lowest_path_found": [{"point": "the reactants' complex", "molecules": "Ge₃SiH₁₀O + F⁻ + 3 H₂O", "free_energy_at_25_C_kJ_per_mol": {"ωB97M-V": 27.0, "PBE0-D3(BJ)": 24.1, "r²SCAN-D4": 21.5, "LC-ωPBE-D3(BJ)": 29.0, "ωB97M-V in C-PCM": 29.2}, "energy_without_thermal_terms_by_ωB97M-V_kJ_per_mol": -44.3, "centre": "Ge2", "centre's_charge": 0.41, "centre's_neighbours": [{"atoms": "Ge2–Si5", "group": "SiH₃, which leaves", "length_ang": 2.397, "bond_order": 0.97, "charge": 0.43}, {"atoms": "Ge2–O1", "group": "OH", "length_ang": 1.837, "bond_order": 0.75, "charge": -0.87, "hydrogen_bonds_accepted": 1, "angle_from_the_leaving_atom": 102}, {"atoms": "Ge2–Ge3", "group": "GeH₃", "length_ang": 2.449, "bond_order": 0.95, "charge": 0.24, "angle_from_the_leaving_atom": 112}, {"atoms": "Ge2–Ge4", "group": "GeH₃", "length_ang": 2.45, "bond_order": 0.95, "charge": 0.27, "angle_from_the_leaving_atom": 112}], "imaginary_modes_counted_as_real_per_cm": ["40i"]}, {"point": "held point 1", "what": "No lower saddle was found for this part, in which Ge2–F6 forms and Ge2–Si5 breaks. In its place this is the structure relaxed with Ge2–Si5 held apart, from which DFT falls to the bonded side when it's let go.", "force_left_on_that_bond_eV_per_ang": 0.1, "free_energy_at_25_C_kJ_per_mol": {"ωB97M-V": 135.0, "PBE0-D3(BJ)": 140.6, "r²SCAN-D4": 136.0, "LC-ωPBE-D3(BJ)": 155.7, "ωB97M-V in C-PCM": 133.3}, "energy_without_thermal_terms_by_ωB97M-V_kJ_per_mol": 69.8, "centre": "Ge2", "centre's_charge": 0.94, "centre's_neighbours": [{"atoms": "Ge2–Si5", "group": "SiH₃, which leaves", "length_ang": 3.907, "bond_order": 0.05, "charge": -0.29}, {"atoms": "Ge2–O1", "group": "OH", "length_ang": 1.817, "bond_order": 0.76, "charge": -0.85, "hydrogen_bonds_accepted": 1, "angle_from_the_leaving_atom": 92}, {"atoms": "Ge2–Ge3", "group": "GeH₃", "length_ang": 2.453, "bond_order": 0.93, "charge": 0.26, "angle_from_the_leaving_atom": 76}, {"atoms": "Ge2–Ge4", "group": "GeH₃", "length_ang": 2.452, "bond_order": 0.93, "charge": 0.28, "angle_from_the_leaving_atom": 71}, {"atoms": "Ge2–F6", "group": "F", "length_ang": 1.84, "bond_order": 0.55, "charge": -0.59, "hydrogen_bonds_accepted": 1, "angle_from_the_leaving_atom": 172}]}, {"point": "intermediate 1", "what": "an intermediate with the bond broken and a new group on the centre", "molecules": "Ge₃H₇OF + SiH₃⁻ + 3 H₂O", "free_energy_at_25_C_kJ_per_mol": {"ωB97M-V": 132.2, "PBE0-D3(BJ)": 136.3, "r²SCAN-D4": 131.0, "LC-ωPBE-D3(BJ)": 152.9, "ωB97M-V in C-PCM": 131.0}, "energy_without_thermal_terms_by_ωB97M-V_kJ_per_mol": 71.0, "centre": "Ge2", "centre's_charge": 0.94, "centre's_neighbours": [{"atoms": "Ge2–Si5", "group": "SiH₃, which leaves", "length_ang": 4.212, "bond_order": 0, "charge": -0.27}, {"atoms": "Ge2–O1", "group": "OH", "length_ang": 1.812, "bond_order": 0.77, "charge": -0.82, "hydrogen_bonds_accepted": 2, "angle_from_the_leaving_atom": 47}, {"atoms": "Ge2–Ge3", "group": "GeH₃", "length_ang": 2.445, "bond_order": 0.94, "charge": 0.28, "angle_from_the_leaving_atom": 150}, {"atoms": "Ge2–Ge4", "group": "GeH₃", "length_ang": 2.449, "bond_order": 0.93, "charge": 0.27, "angle_from_the_leaving_atom": 68}, {"atoms": "Ge2–F6", "group": "F", "length_ang": 1.823, "bond_order": 0.57, "charge": -0.61, "hydrogen_bonds_accepted": 0, "angle_from_the_leaving_atom": 96}], "imaginary_modes_counted_as_real_per_cm": ["8i"]}, {"point": "saddle 1", "what": "Between the two ends of its descents, H10 moves from O1 to Si5.", "unstable_mode_per_cm": "1111i", "that_mode_mostly_changes": ["O1–H10", "Si5–H10"], "free_energy_at_25_C_kJ_per_mol": {"ωB97M-V": 141.0, "PBE0-D3(BJ)": 139.0, "r²SCAN-D4": 126.1, "LC-ωPBE-D3(BJ)": 155.8, "ωB97M-V in C-PCM": 136.6}, "energy_without_thermal_terms_by_ωB97M-V_kJ_per_mol": 87.8, "centre": "Ge2", "centre's_charge": 0.95, "centre's_neighbours": [{"atoms": "Ge2–Si5", "group": "SiH₃, which leaves", "length_ang": 4.118, "bond_order": 0, "charge": -0.02}, {"atoms": "Ge2–O1", "group": "OH", "length_ang": 1.783, "bond_order": 0.85, "charge": -0.88, "hydrogen_bonds_accepted": 2, "angle_from_the_leaving_atom": 43}, {"atoms": "Ge2–Ge3", "group": "GeH₃", "length_ang": 2.447, "bond_order": 0.94, "charge": 0.26, "angle_from_the_leaving_atom": 148}, {"atoms": "Ge2–Ge4", "group": "GeH₃", "length_ang": 2.451, "bond_order": 0.93, "charge": 0.25, "angle_from_the_leaving_atom": 71}, {"atoms": "Ge2–F6", "group": "F", "length_ang": 1.833, "bond_order": 0.55, "charge": -0.62, "hydrogen_bonds_accepted": 0, "angle_from_the_leaving_atom": 100}], "other_changing_bonds": [{"atoms": "O1–H10", "length_ang": 1.223, "bond_order": 0.41}, {"atoms": "Si5–H10", "length_ang": 1.854, "bond_order": 0.53}]}, {"point": "the products' complex", "molecules": "Ge₃H₆OF⁻ + SiH₄ + 3 H₂O", "free_energy_at_25_C_kJ_per_mol": {"ωB97M-V": 39.4, "PBE0-D3(BJ)": 53.6, "r²SCAN-D4": 38.1, "LC-ωPBE-D3(BJ)": 49.8, "ωB97M-V in C-PCM": 40.2}, "energy_without_thermal_terms_by_ωB97M-V_kJ_per_mol": -11.9, "centre": "Ge2", "centre's_charge": 0.97, "centre's_neighbours": [{"atoms": "Ge2–Si5", "group": "SiH₄, which leaves", "length_ang": 4.232, "bond_order": 0, "charge": 0.57}, {"atoms": "Ge2–O1", "group": "O", "length_ang": 1.748, "bond_order": 0.96, "charge": -0.96, "hydrogen_bonds_accepted": 3}, {"atoms": "Ge2–Ge3", "group": "GeH₃", "length_ang": 2.46, "bond_order": 0.91, "charge": 0.23}, {"atoms": "Ge2–Ge4", "group": "GeH₃", "length_ang": 2.456, "bond_order": 0.91, "charge": 0.22}, {"atoms": "Ge2–F6", "group": "F", "length_ang": 1.844, "bond_order": 0.54, "charge": -0.63, "hydrogen_bonds_accepted": 0}]}], "barrier": {"at_25_C_kJ_per_mol": {"ωB97M-V": 141.0, "PBE0-D3(BJ)": 140.6, "r²SCAN-D4": 136.0, "LC-ωPBE-D3(BJ)": 155.8, "ωB97M-V in C-PCM": 136.6}, "range_over_the_methods_kJ_per_mol": 19.8, "that_range_as_percent_of_ωB97M-V's_barrier": 14, "by_ωB97M-V_it_runs": "from the separate reactants to saddle 1", "its_parts_by_ωB97M-V_kJ_per_mol": {"energy_in_a_vacuum": 25.2, "the_continuum": 62.5, "zero_point_energy": -5.7, "thermal_enthalpy": -2.1, "minus_T_times_entropy": 60.9}, "the_same_rise_by_the_structures'_B3LYP-D4_kJ_per_mol": 146.5}, "rates": [{"celsius": 25, "barrier_by_ωB97M-V_kJ_per_mol": 141.0, "log10_of_the_rate_per_second_with_1_mol_per_L_of_etchant": {"ωB97M-V": -11.9, "PBE0-D3(BJ)": -11.8, "r²SCAN-D4": -11.0, "LC-ωPBE-D3(BJ)": -14.5, "ωB97M-V in C-PCM": -11.1}, "log10_of_the_dilute_rate_constant_from_the_separate_reactants_by_ωB97M-V_L_per_mol_s": -11.9}, {"celsius": 80, "barrier_by_ωB97M-V_kJ_per_mol": 152.0, "log10_of_the_rate_per_second_with_1_mol_per_L_of_etchant": {"ωB97M-V": -9.6, "PBE0-D3(BJ)": -9.5, "r²SCAN-D4": -8.9, "LC-ωPBE-D3(BJ)": -11.8, "ωB97M-V in C-PCM": -9.0}}], "net_reaction": {"about": "That bond's reaction with the neutral reagent, between separate molecules in the continuum with no explicit water, each at 1 mol/L but for water, which is pure. Against eight measured equilibria, ωB97M-V's net reactions are 28 kJ/mol (109%) too favourable for the four in which HF replaces a borate's OH, and 6 (47%) off on average for the rest. Against the NBS tables (Wagman et al., J. Phys. Chem. Ref. Data 11, Suppl. 2, 1982), ωB97M-V in SMD hydrates a lone HF 14 kJ/mol (43%) too weakly, and a water 4 kJ/mol (16%) too strongly, which by itself makes the side with HF too high.", "smiles": "F + [OH][Ge]([SiH3])([GeH3])[GeH3] >> [OH][Ge]([F])([GeH3])[GeH3] + [SiH4]", "free_energy_at_25_C_kJ_per_mol": {"ωB97M-V": -62.9, "PBE0-D3(BJ)": -43.5, "r²SCAN-D4": -59.3, "LC-ωPBE-D3(BJ)": -51.5, "CCSD(T)": -50.3, "ωB97M-V in C-PCM": -57.7}, "energy_without_thermal_terms_by_ωB97M-V_kJ_per_mol": -54.0}, "other_saddles_or_held_points": {"about": "These are the structures' own B3LYP-D4 energies, with no thermal terms, above the reactants' complex. None is on the paths above.", "list": [{"between": ["the reactants' complex", "an adduct"], "is_a_saddle": true, "energy_kJ_per_mol": 99.0, "changing_bonds_ang": ["Ge–O 2.51", "F–H 1.02", "O–H 1.28", "O–H 1.40", "O–H 1.03", "O–H 1.15", "O–H 1.53"]}]}, "starts_in_the_search": 8928, "series": ["Ge(OH)–SiH₃, with SiH₃ or GeH₃ on the centre, in which what changes is the number of GeH₃ groups on the centre", "Ge(GeH₃)₂(OH)–SiH₃ with each etchant"], "structures_ang": {"the separate cluster": ["O 1.794 0.904 -0.881", "Ge 0.295 0.098 -0.149", "Si 0.774 -2.224 -0.500", "Ge 0.192 0.731 2.215", "Ge -1.657 0.904 -1.389", "H 1.744 1.869 -0.801", "H 2.038 -2.598 0.186", "H -0.338 -3.040 0.052", "H 0.911 -2.511 -1.952", "H 1.467 0.281 2.959", "H 0.060 2.263 2.347", "H -1.031 0.071 2.883", "H -1.790 2.432 -1.224", "H -2.940 0.237 -0.854", "H -1.519 0.582 -2.892"], "the reactants' complex": ["O 0.162 1.520 -0.237", "Ge -0.626 0.035 -0.978", "Ge -0.846 -1.695 0.742", "Ge 0.737 -0.731 -2.865", "Si -2.750 0.879 -1.699", "F 2.214 0.923 1.217", "O 0.836 0.557 3.371", "O -1.179 2.121 2.137", "O 3.348 -1.194 0.245", "H 0.986 1.282 0.281", "H 0.518 -2.022 1.379", "H -1.816 -1.249 1.856", "H -1.404 -2.982 0.097", "H 1.217 0.470 -3.706", "H -0.100 -1.662 -3.768", "H 1.979 -1.518 -2.395", "H -2.566 1.970 -2.694", "H -3.514 1.415 -0.543", "H -3.534 -0.215 -2.329", "H 1.402 0.662 2.551", "H 0.552 -0.369 3.357", "H -0.568 1.588 2.692", "H -0.799 1.998 1.236", "H 2.902 -0.380 0.611", "H 2.848 -1.404 -0.558"], "held point 1": ["O -1.335 -0.753 -0.562", "Ge 0.443 -0.466 -0.801", "Ge 1.660 -0.888 1.286", "Ge 0.878 1.345 -2.396", "Si 0.294 2.935 1.115", "F 0.756 -2.003 -1.764", "O -1.709 -2.609 1.383", "O -2.499 1.675 -0.241", "O -0.161 -4.263 -0.302", "H -1.831 0.106 -0.485", "H 0.818 -0.386 2.471", "H 1.894 -2.405 1.414", "H 3.011 -0.156 1.248", "H -0.441 2.062 -2.724", "H 1.894 2.326 -1.792", "H 1.463 0.719 -3.680", "H 1.732 2.453 1.259", "H 0.071 3.302 2.580", "H 0.618 4.339 0.607", "H -1.191 -2.316 2.148", "H -1.629 -1.869 0.727", "H 0.212 -3.568 -0.875", "H -2.609 2.123 -1.095", "H -0.698 -3.756 0.347", "H -1.641 2.053 0.131"], "intermediate 1": ["O 0.188 0.252 -0.597", "Ge -1.166 0.327 0.605", "Ge -1.371 -1.906 1.581", "Ge -1.107 2.406 1.898", "Si 1.179 3.276 -1.278", "F -2.613 0.505 -0.489", "O 2.117 -1.562 0.109", "O -0.303 -1.551 -2.691", "O 0.935 -3.657 -1.218", "H 0.535 1.190 -0.838", "H -0.090 -2.208 2.378", "H -2.589 -1.926 2.521", "H -1.555 -2.938 0.456", "H -1.467 3.593 0.989", "H 0.302 2.583 2.486", "H -2.137 2.292 3.039", "H 0.145 4.222 -1.883", "H 1.642 4.195 -0.152", "H 2.313 3.580 -2.255", "H 1.457 -0.859 -0.118", "H 2.045 -1.663 1.071", "H -0.157 -0.855 -2.013", "H 0.085 -2.350 -2.276", "H 0.226 -3.983 -0.644", "H 1.388 -2.962 -0.680"], "saddle 1": ["O 0.052 0.323 -0.679", "Ge -1.143 0.329 0.644", "Ge -1.352 -1.919 1.590", "Ge -0.917 2.311 2.068", "Si 1.205 3.111 -1.280", "F -2.727 0.602 -0.236", "O 2.072 -1.399 -0.204", "O -0.561 -1.481 -2.675", "O 0.803 -3.583 -1.267", "H 0.509 1.428 -0.933", "H -0.013 -2.309 2.241", "H -2.462 -1.935 2.658", "H -1.696 -2.922 0.474", "H -1.200 3.585 1.250", "H 0.515 2.366 2.630", "H -1.919 2.220 3.235", "H 2.257 3.239 -2.362", "H 0.223 4.180 -1.711", "H 1.897 3.812 -0.130", "H 1.346 -0.729 -0.347", "H 2.183 -1.442 0.758", "H -0.142 -2.281 -2.295", "H -0.373 -0.787 -1.996", "H 0.146 -3.868 -0.614", "H 1.298 -2.852 -0.817"], "the products' complex": ["O 0.395 -0.823 -0.986", "Ge 1.288 -0.298 0.422", "Ge 2.023 2.047 0.313", "Ge 0.347 -1.146 2.527", "Si -2.552 1.460 0.697", "F 2.884 -1.216 0.319", "O -0.717 1.075 -2.459", "O -1.461 -2.627 -0.515", "O 1.655 -1.895 -3.051", "H -2.740 0.079 0.195", "H 3.522 2.114 -0.051", "H 1.220 2.820 -0.752", "H 1.817 2.733 1.678", "H 1.131 -0.579 3.729", "H 0.427 -2.686 2.562", "H -1.129 -0.724 2.662", "H -3.136 2.427 -0.265", "H -3.236 1.602 2.007", "H -1.108 1.743 0.871", "H -0.363 1.909 -2.117", "H -0.288 0.372 -1.883", "H -0.753 -1.929 -0.683", "H -2.204 -2.129 -0.145", "H 1.777 -2.830 -2.828", "H 1.202 -1.499 -2.246"]}, "run_times": ["search by a learned potential (OrbMol-v2) plus a model of solvation (25 atoms): 537 s on 32 vCPUs (AMD EPYC).", "convergence of saddles, with the descents to their ends, by B3LYP-D4 in C-PCM water, in PySCF, 4 runs (25 atoms): 139 to 1,280 s each on 8 vCPUs (AMD EPYC, Intel Xeon).", "relaxation of the lowest candidates by B3LYP-D4 in C-PCM water, in PySCF, 4 runs (15 to 25 atoms): 194 to 687 s each on 8 vCPUs (AMD EPYC, Intel Xeon).", "vibrations by B3LYP-D4 in C-PCM water, in PySCF, 7 runs (12 to 25 atoms): 124 to 1,449 s each on 16 vCPUs (AMD EPYC, Intel Xeon).", "search by a learned potential (OrbMol-v2) plus a model of solvation, 3 runs (10 to 15 atoms): 44 to 170 s each on 16 vCPUs (AMD EPYC, Intel Xeon).", "relaxation of the lowest candidates by B3LYP-D4 in C-PCM water, in PySCF, 4 runs (2 to 12 atoms): 12 to 149 s each on 4 vCPUs (AMD EPYC, Intel Xeon).", "vibrations by B3LYP-D4 in C-PCM water, in PySCF, 3 runs (2 to 10 atoms): 7 to 75 s each on 4 vCPUs (AMD EPYC, Intel Xeon).", "search by a learned potential (OrbMol-v2) plus a model of solvation, 2 runs (2 to 5 atoms): 11 to 16 s each on 4 vCPUs (AMD EPYC).", "def2-TZVPD single points in PySCF, in four functionals in SMD water, and in ωB97M-V also in C-PCM and a vacuum, 10 runs (2 to 25 atoms): 11 to 1,014 s each on 4 vCPUs (AMD EPYC, Intel Xeon)."]}